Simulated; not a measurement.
{"series": "Loss of OMe2 from MCl2(OMe2) as a neutral molecule, in the gas", "what_changes": "the central atom, M", "about": "These values are gathered from the members' own records, and the series may have further members that aren't given here. A pair of members is compared in the methods that have both. The methods disagree on it if two put it in opposite orders, each by more than any stated margin, and it's otherwise too close to tell if one is within that margin. Signs are counted likewise. A percentage is null where the mean size is within the margin. Agreement between methods doesn't show that they're right.", "quantities": [{"quantity": "the reaction's enthalpy at 298 K, in kJ/mol", "methods_and_checks": ["Single points, in Gaussian bases, on PBE0-D3(BJ) structures, with shared vibrational and spin–orbit terms. CCSD(T) is in a triple-zeta basis, with MP2's correction to quadruple zeta. A member may never have been made. The check that follows covers only the members that are marked as within it. On 25 measured binding enthalpies of neutral ligands (mostly CO on transition metals, and amines and ethers on group 13), ωB97M-V is off by a mean of 13 kJ/mol (12%), and misses the marks that were set beforehand."], "members": [{"member": "CoCl2(OMe2)", "note": "It's within the check.", "ωB97M-V": 78.3, "PBE0-D3(BJ)": 76.0, "r²SCAN-D4": 73.9, "ωB97M(2)": 79.0, "CCSD(T)": 88.2}, {"member": "NiCl2(OMe2)", "note": "It's within the check. The DFT code warned of NiCl2 in CCSD(T) (reference not lowest), so that method's value is less sure.", "ωB97M-V": 87.4, "PBE0-D3(BJ)": 81.4, "r²SCAN-D4": 79.2, "ωB97M(2)": 85.6, "CCSD(T)": 93.5}, {"member": "ZnCl2(OMe2)", "ωB97M-V": 68.6, "PBE0-D3(BJ)": 65.1, "r²SCAN-D4": 68.6, "ωB97M(2)": 71.1, "CCSD(T)": 78.0}, {"member": "SiCl2(OMe2)", "ωB97M-V": 65.1, "PBE0-D3(BJ)": 65.1, "r²SCAN-D4": 65.1, "ωB97M(2)": 65.8, "CCSD(T)": 63.3}, {"member": "GeCl2(OMe2)", "ωB97M-V": 65.0, "PBE0-D3(BJ)": 61.7, "r²SCAN-D4": 64.6, "ωB97M(2)": 66.0, "CCSD(T)": 64.3}, {"member": "SnCl2(OMe2)", "ωB97M-V": 72.2, "PBE0-D3(BJ)": 66.7, "r²SCAN-D4": 70.3, "ωB97M(2)": 72.6, "CCSD(T)": 71.9}], "agreement": {"margin": 4.0, "all methods": {"on_each_member's_sign": {"agree": 6, "disagree": 0}, "on_each_pair's_order": {"agree": 9, "disagree": 0, "too_close_to_tell": 6}}, "PBE0-D3(BJ) against ωB97M-V": {"on_each_member's_sign": {"agree": 6, "disagree": 0}, "on_each_pair's_order": {"agree": 10, "disagree": 0, "too_close_to_tell": 5}, "mean_difference": -3.43, "mean_absolute_difference_as_percent_of_the_mean_size": 4.7, "mean_absolute_difference_in_changes_between_members_as_percent_of_their_mean_size": 25.6}, "r²SCAN-D4 against ωB97M-V": {"on_each_member's_sign": {"agree": 6, "disagree": 0}, "on_each_pair's_order": {"agree": 10, "disagree": 0, "too_close_to_tell": 5}, "mean_difference": -2.48, "mean_absolute_difference_as_percent_of_the_mean_size": 3.4, "mean_absolute_difference_in_changes_between_members_as_percent_of_their_mean_size": 35.9}, "ωB97M(2) against ωB97M-V": {"on_each_member's_sign": {"agree": 6, "disagree": 0}, "on_each_pair's_order": {"agree": 11, "disagree": 0, "too_close_to_tell": 4}, "mean_difference": 0.583, "mean_absolute_difference_as_percent_of_the_mean_size": 1.6, "mean_absolute_difference_in_changes_between_members_as_percent_of_their_mean_size": 15.0}, "CCSD(T) against ωB97M-V": {"on_each_member's_sign": {"agree": 6, "disagree": 0}, "on_each_pair's_order": {"agree": 11, "disagree": 0, "too_close_to_tell": 4}, "mean_difference": 3.77, "mean_absolute_difference_as_percent_of_the_mean_size": 6.5, "mean_absolute_difference_in_changes_between_members_as_percent_of_their_mean_size": 61.3}}}, {"quantity": "the length of the bond that breaks, in Å", "methods_and_checks": ["Relaxed in PBE0-D3(BJ), in the DFT code. On 33 measured gas-phase bond lengths, PBE0-D3(BJ) is off by a mean of 0.009 Å (0.5%), and passes the marks that were set beforehand."], "members": [{"member": "CoCl2(OMe2)", "PBE0-D3(BJ)": 2.037}, {"member": "NiCl2(OMe2)", "PBE0-D3(BJ)": 2.02}, {"member": "ZnCl2(OMe2)", "PBE0-D3(BJ)": 2.093}, {"member": "SiCl2(OMe2)", "PBE0-D3(BJ)": 2.028}, {"member": "GeCl2(OMe2)", "PBE0-D3(BJ)": 2.21}, {"member": "SnCl2(OMe2)", "PBE0-D3(BJ)": 2.381}]}]}